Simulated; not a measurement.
{"formula": "YPd4Au2", "space_group": "I4/mmm", "property": "orbital make-up of the electronic states", "method": {"name": "r²SCAN, with Löwdin's projections of the states", "program": "our DFT code", "known_error": "In our tests on 61 crystals, our DFT code and VASP agreed within 0.05 eV on a centre and 1 point on a share nine times in ten, but another choice of orbitals often changes a share by 10 to 60% of itself, and typically moves a centre by 0.1 eV, or by 0.3 for an early metal's d and 0.7 for a metal's p."}, "notes": ["Our DFT code projects the states on free atoms' orbitals, made orthogonal by Löwdin's method, and our own script averages over energy, so counts and shares are approximate.", "A shell's centre is the mean energy of the middle 80% of its filled states, over all its element's atoms, and its marks are the means around their 10% and 90% points. Its count includes its share of the bonds, so a formally empty shell has one too.", "Energies are from the Fermi level, and states are counted down to −12 eV, or −17 for Y 4d. A shell may have gaps between its marks, so its centre is a mean and needn't be a level. Weight in a distant band can pull a mark far out, and the centre too.", "Densities of states are of both spins, and are converged to about 5%, except beside narrow peaks and in dips. Those at the Fermi level are averaged over about 0.1 eV, so beside a steep edge they take in its tail.", "The rest of the states lies in shells that aren't named, such as most elements' outer s, or in no orbital, as between the atoms. Most metals' empty p shells aren't projected on, so their neighbours' counts and shares take in part of that weight.", "The d shell of Y is wide enough to take in part of the neighbours' states, so its weight in the filled states and at the Fermi level can be too high.", "These states are calculated without spin–orbit coupling, which would split Au 5d."], "values": {"filled_shells": {"Y 4d": {"electrons_per_atom": 1.7, "centre_eV": -2.99, "lower_mark_eV": -5.4, "upper_mark_eV": -0.8}, "Pd 4d": {"electrons_per_atom": 9.4, "centre_eV": -2.53, "lower_mark_eV": -4.7, "upper_mark_eV": -0.9}, "Au 5d": {"electrons_per_atom": 9.7, "centre_eV": -4.5, "lower_mark_eV": -6.0, "upper_mark_eV": -1.8}}, "states_at_the_fermi_level_per_eV_per_atom": 0.33, "mean_states_per_eV_per_atom_in_ranges_from_the_fermi_level": {"−1.5 to 0 eV": 1.09, "−0.3 to 0 eV": 0.31, "0 to 0.3 eV": 0.36, "0 to 1.5 eV": 0.4}, "shares_at_the_fermi_level_percent": {"Pd 4d": 37, "Y 4d": 13, "Au 5d": 10, "the rest": 39}, "states_at_the_fermi_level_per_eV_per_atom_of_its_element": {"Y 4d": 0.31, "Pd 4d": 0.22, "Au 5d": 0.12}}, "structure": {"cell": {"a": 6.746, "c": 5.43}, "sites": [["Y", "2a", 0, 0, 0], ["Pd", "8h", 0.2985, 0.2985, 0], ["Au", "4d", 0, 0.5, 0.25]], "relaxed_in": "r²SCAN", "starting_structure": "a calculated one from the Alexandria database"}, "ground_state": {"method": "r²SCAN", "program": "our DFT code", "energy_above_hull_meV_per_atom": 72, "magnetic_order": "none"}, "notes_on_the_results": {"notes": ["Within 1.5 eV of the Fermi level the density of states, per eV and atom and averaged over about 0.1 eV, is highest (2.40) at −0.80 eV. Within 1.5 eV of the Fermi level it is lowest (0.30) at −0.25 eV."]}, "run_times": {"this_property": ["Our DFT code, r²SCAN single point with density of states (7 atoms, 9×9×9 k-mesh, 16×16×16 k-mesh for the density of states): 23 s on 16 vCPUs (Intel Xeon)."]}}